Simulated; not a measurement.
{"formula": "InAlP2", "space_group": "I-42d", "property": "refractive index and optical absorption", "method": {"name": "r²SCAN by independent particles, moved to HSE06's gap, without excitons, local fields, phonons or spin–orbit coupling", "program": "dft", "known_error": "In our tests on 54 crystals with direct gaps over 1.2 eV, it missed the refractive index measured below the gap by 3% on average, while Abbe numbers were about a quarter too high, and absorption near the edge was often only half the measured."}, "notes": ["The onsets share the error of HSE06's gap. In our tests on 150 semiconductors to which it gave 1 to 4 eV, HSE06 missed the measured gap by 0.3 eV on average, and was up to about 1 eV too narrow in ionic ones.", "The remaining notes are on the crystal's structure and ground state.", "The gap in r²SCAN is typically 20 to 30% too narrow, by our tests."], "values": {"refractive_index_at_long_wavelengths": 2.84, "electronic_permittivity": 8.09, "refractive_index_at_589_nm": 3.11, "refractive_index_at_589_nm_by_polarisation": {"across c": 3.13, "along c": 3.08}, "birefringence_at_long_wavelengths": 0.039, "birefringence_at_589_nm": 0.052, "abbe_number": null, "onset_of_direct_absorption_at_1_per_μm_eV": 2.75, "onset_above_band_gap_eV": 0.39, "onset_of_direct_absorption_at_10_per_μm_eV": 3.38, "direct_absorption_at_589_nm_per_μm": 0, "efficiency_of_an_ideal_solar_cell_0.5_μm_thick_by_direct_absorption_percent": 6.6}, "measured": ["Measured on AlInP2 (alloy, F-43m): refractive index 2.9251 (film, at 1735.21 nm, spectroscopic ellipsometry at 1.735 µm)."], "structure": {"cell": {"a": 5.691, "c": 11.327}, "sites": [["In", "4a", 0, 0, 0], ["Al", "4b", 0, 0, 0.5], ["P", "8d", 0.2773, 0.25, 0.125]], "relaxed_in": "r²SCAN", "starting_structure": "a calculated one from the Alexandria database"}, "ground_state": {"method": "r²SCAN", "program": "dft", "energy_above_hull_meV_per_atom": 0, "magnetic_order": "none"}, "notes_on_the_results": {"notes": ["Every transition is moved up by 0.36 eV, which makes the least direct gap 2.35 eV, as in HSE06. That is also its band gap.", "The transition across r²SCAN's least direct gap, at Γ, is forbidden or nearly so: its Kane energy 2|p|²/m is under 0.01 eV. The first transition at that point whose mean Kane energy is 1 eV or more lies 0.36 eV higher.", "Direct absorption that is under 1 per μm, but can still matter in a thick piece, begins at the least direct gap of 2.35 eV.", "The polarisations' onsets lie close together: their spread, from where one reaches 1 per μm to where all do, is 0.03 eV.", "Up to 9 eV, the mean ε₂, smoothed, has a peak of 23 at 4.9 eV.", "The mean index rises by 0.2555 from 656 to 486 nm, for an Abbe number of 8.3, which doesn't count, since the crystal absorbs at or near those wavelengths.", "Sunlight (AM1.5G) offers 8.2 mA/cm² above the band gap of 2.35 eV, of which a film 500 nm thick on a mirror, with no reflection at its front, absorbs 3.5. With only the radiative loss of a perfect absorber with that gap, a film's efficiency would be 6.6%."]}, "run_times": {"this_property": ["HSE06 single point with band energies (8 atoms, 75 k-points, bands at 3 k-points): 48 s on 16 vCPUs (Intel Xeon).", "r²SCAN single point with independent-particle optics, 2 runs (8 atoms, 5×5×5 k-mesh): 5 s (1 k-point for the optics, 15 empty bands) and 28 s (35 empty bands) on 4 vCPUs (AMD EPYC).", "Together these used 15 vCPU-minutes."]}}